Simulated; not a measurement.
{"formula": "In3(PO4)2", "space_group": "I-43d", "property": "phonon spectrum", "method": {"name": "harmonic phonons by finite displacements in r²SCAN", "program": "The DFT code for the forces and phonopy 4.13 for the interpolation, with our own scripts for the force constants and sums", "known_error": "In our tests of r²SCAN on insulators without moments, the highest optical frequency at Γ, without any longitudinal shift, was typically 1.3% from the measured one (91 crystals) and the entropy at 298 K 1.2% (62), with nine in ten within about 6 and 4%, but one soft polar mode was 30% too low."}, "notes": ["The force constants are from frozen waves at 3 distinct wavevectors, on a superlattice that is at least 19 Å across.", "The LO–TO splitting is from Born charges and ε∞ found by perturbation theory with r²SCAN.", "The optical frequencies at Γ are without the shift of the longitudinal modes.", "The sums over the modes are given whether or not the crystal survives to each temperature, and leave out anharmonicity and thermal expansion.", "An instability between the calculated wavevectors could be missed, as could a weak one to a uniform strain.", "The Debye temperature is that of a Debye spectrum with the same mean frequency, and can lie far from the usual one, which rests on the sound waves.", "The dispersion's lines are in the reciprocal axes of the conventional cell, and run from Γ up to the wave that doubles the primitive cell. A point with * is interpolated, which is least sure for the lowest branches, and can make a real mode imaginary. At ζ = 0 the longitudinal modes have their shift for that direction. Only the lowest and the highest modes are listed, and … stands for the rest.", "The remaining notes are on the crystal's structure and ground state.", "The gap in r²SCAN is typically 20 to 30% too narrow, by our tests."], "structure": {"cell": {"a": 11.165}, "sites": [["In", "24d", 0.2558, 0, 0.25], ["P", "16c", 0.0452, 0.0452, 0.0452], ["O", "16c", 0.214, 0.214, 0.214], ["O", "48e", 0.0376, 0.3812, 0.1263]], "relaxed_in": "r²SCAN", "starting_structure": "a measured one from the Crystallography Open Database"}, "values": {"has_imaginary_modes": false, "highest_frequency_cm-1": 1113, "optical_frequencies_at_gamma_cm-1": [15, 15, 15, 38, 38, 38, 60, 60, 60, 72, 72, 72, 82, 82, 82, 84, 84, 84, 97, 100, 100, 100, 104, 104, 110, 110, 110, 126, 126, 126, 131, 131, 131, 131, 131, 132, 137, 137, 137, 137, 140, 140, 140, 142, 142, 142, 161, 161, 161, 172, 172, 186, 201, 201, 211, 211, 211, 284, 284, 284, 291, 291, 291, 293, 293, 293, 296, 296, 296, 300, 300, 300, 308, 308, 316, 316, 319, 323, 344, 344, 344, 399, 399, 399, 406, 406, 406, 421, 421, 421, 425, 425, 425, 428, 428, 444, 444, 558, 558, 558, 559, 562, 562, 562, 563, 573, 573, 573, 574, 574, 574, 579, 579, 579, 584, 584, 592, 592, 592, 603, 603, 898, 898, 898, 899, 921, 921, 921, 928, 994, 998, 998, 998, 1000, 1000, 1000, 1021, 1037, 1037, 1037, 1047, 1047, 1047, 1056, 1056, 1056, 1063, 1063, 1089, 1089, 1097, 1097, 1097], "highest_longitudinal_frequency_at_gamma_cm-1": 1113, "frequencies_at_zone_boundary_cm-1": {"N": [19, 19, 30, 30, 37, 37, 52, 52, 56, 56, 62, 62, 71, 71, 74, 74, 79, 79, 87, 87, 91, 91, 94, 94, 104, 104, 108, 108, 112, 112, 120, 120, 124, 124, 130, 130, 132, 132, 135, 135, 138, 138, 141, 141, 145, 145, 148, 148, 159, 159, 161, 161, 174, 174, 197, 197, 204, 204, 207, 207, 289, 289, 290, 290, 291, 291, 293, 293, 295, 295, 295, 295, 302, 302, 305, 305, 310, 310, 315, 315, 338, 338, 349, 349, 406, 406, 409, 409, 412, 412, 414, 414, 421, 421, 426, 426, 430, 430, 434, 434, 558, 558, 560, 560, 562, 562, 563, 563, 574, 574, 578, 578, 579, 579, 580, 580, 584, 584, 590, 590, 593, 593, 600, 600, 898, 898, 911, 911, 916, 916, 925, 925, 996, 996, 998, 998, 1002, 1002, 1011, 1011, 1039, 1039, 1043, 1043, 1052, 1052, 1058, 1058, 1065, 1065, 1079, 1079, 1100, 1100, 1107, 1107], "H": [24, 24, 24, 24, 38, 38, 53, 53, 53, 53, 53, 53, 84, 84, 84, 84, 92, 92, 92, 92, 92, 92, 93, 93, 110, 110, 110, 110, 110, 110, 123, 123, 123, 123, 123, 123, 137, 137, 137, 137, 140, 140, 141, 141, 141, 141, 141, 141, 159, 159, 159, 159, 159, 159, 203, 203, 203, 203, 203, 203, 290, 290, 290, 290, 291, 291, 296, 296, 296, 296, 296, 296, 302, 302, 302, 302, 302, 302, 334, 334, 334, 334, 334, 334, 404, 404, 404, 404, 425, 425, 425, 425, 425, 425, 428, 428, 428, 428, 428, 428, 556, 556, 561, 561, 561, 561, 561, 561, 573, 573, 573, 573, 582, 582, 582, 582, 582, 582, 596, 596, 596, 596, 596, 596, 906, 906, 916, 916, 916, 916, 916, 916, 998, 998, 1003, 1003, 1003, 1003, 1003, 1003, 1039, 1039, 1039, 1039, 1059, 1059, 1059, 1059, 1059, 1059, 1095, 1095, 1095, 1095, 1095, 1095]}, "dispersion_cm-1": {"(ζ, 0, 0)": {"ζ = 0": [0, 0, 0, 15, 15, 15, 38, 38, 49, 60, 60, 64, 72, 72, 72, 82, 82, 83, 84, 84, 84, 97, 100, 100, 101, 104, 104, 110, 110, 110, "…", 1056, 1056, 1063, 1063, 1089, 1089, 1097, 1097, 1097, 1113], "ζ = 1/2*": [18, 18, 24, 24, 29, 44, 44, 49, 55, 55, 65, 69, 70, 73, 73, 78, 78, 80, 82, 87, 87, 91, "…", 1083, 1087, 1096, 1096, 1105, 1107], "ζ = 1": [24, 24, 24, 24, 38, 38, 53, 53, 53, 53, 53, 53, 84, 84, 84, 84, 92, 92, 92, 92, 92, 92, 93, 93, 110, 110, 110, 110, 110, 110, 123, 123, 123, 123, 123, 123, 137, 137, 137, 137, 140, 140, 141, 141, 141, 141, 141, 141, 159, 159, 159, 159, 159, 159, 203, 203, 203, 203, 203, 203, 290, 290, 290, 290, 291, 291, "…", 997, 997, 1003, 1003, 1003, 1003, 1003, 1003, 1039, 1039, 1039, 1039, 1059, 1059, 1059, 1059, 1059, 1059, 1095, 1095, 1095, 1095, 1095, 1095]}, "(ζ, ζ, 0)": {"ζ = 0": [0, 0, 0, 15, 15, 15, 38, 38, 49, 60, 60, 64, 72, 72, 72, 82, 82, 83, 84, 84, 84, 97, 100, 100, 101, 104, 104, 110, 110, 110, "…", 1056, 1056, 1063, 1063, 1089, 1089, 1097, 1097, 1097, 1113], "ζ = 1/4*": [17, 18, 21, 22, 28, 37, 37, 49, 51, 60, 63, 66, 70, 71, 72, "…", 1085, 1097, 1101, 1102, 1110], "ζ = 1/2": [19, 19, 30, 30, 37, 37, 52, 52, 56, 56, 62, 62, 71, 71, 74, 74, 79, 79, 87, 87, 91, 91, 94, 94, 104, 104, 108, 108, 112, 112, "…", 1058, 1058, 1065, 1065, 1079, 1079, 1100, 1100, 1107, 1107]}, "(ζ, ζ, ζ)": {"ζ = 0": [0, 0, 0, 15, 15, 15, 38, 38, 49, 60, 60, 64, 72, 72, 72, 82, 82, 83, 84, 84, 84, 97, 100, 100, 101, 104, 104, 110, 110, 110, "…", 1056, 1056, 1063, 1063, 1089, 1089, 1097, 1097, 1097, 1113], "ζ = 1/2*": [26, 26, 32, 32, 48, 48, 48, 48, 59, 59, 59, 59, 66, 66, 74, 74, 74, 74, 90, 90, 90, 90, 91, 91, 100, 100, 116, 116, 116, 116, 126, 126, 126, 126, 128, 128, 131, 131, 131, 131, 131, 131, 144, 144, 144, 144, "…", 1044, 1044, 1054, 1054, 1054, 1054, 1068, 1068, 1076, 1076, 1103, 1103, 1103, 1103], "ζ = 1": [24, 24, 24, 24, 38, 38, 53, 53, 53, 53, 53, 53, 84, 84, 84, 84, 92, 92, 92, 92, 92, 92, 93, 93, 110, 110, 110, 110, 110, 110, 123, 123, 123, 123, 123, 123, 137, 137, 137, 137, 140, 140, 141, 141, 141, 141, 141, 141, 159, 159, 159, 159, 159, 159, 203, 203, 203, 203, 203, 203, 290, 290, 290, 290, 291, 291, "…", 997, 997, 1003, 1003, 1003, 1003, 1003, 1003, 1039, 1039, 1039, 1039, 1059, 1059, 1059, 1059, 1059, 1059, 1095, 1095, 1095, 1095, 1095, 1095]}}, "density_of_states": {"bin_width_cm-1": 100, "percent_of_modes": [16, 20, 10, 8, 10, 15, 1, 0, 1, 7, 11, 2]}, "mean_frequency_cm-1": 430, "mean_frequency_by_element_cm-1": {"In": 130, "P": 634, "O": 491}, "debye_temperature_of_the_mean_frequency_K": 825, "widest_gap_cm-1": 295, "branch_groups": [{"branches": 48, "range_cm-1": [0, 148], "kinetic_energy_percent": {"In": 56, "O": 37}}, {"branches": 6, "range_cm-1": [156, 177], "kinetic_energy_percent": {"O": 62, "P": 23, "In": 15}}, {"branches": 6, "range_cm-1": [186, 211], "kinetic_energy_percent": {"In": 64, "O": 30}}, {"branches": 24, "range_cm-1": [284, 349], "kinetic_energy_percent": {"O": 73, "In": 16, "P": 11}}, {"branches": 16, "range_cm-1": [399, 444], "kinetic_energy_percent": {"O": 96}}, {"branches": 8, "range_cm-1": [556, 565], "kinetic_energy_percent": {"O": 80, "P": 20}}, {"branches": 16, "range_cm-1": [573, 603], "kinetic_energy_percent": {"O": 72, "P": 26}}, {"branches": 8, "range_cm-1": [898, 928], "kinetic_energy_percent": {"O": 73, "P": 27}}, {"branches": 8, "range_cm-1": [994, 1021], "kinetic_energy_percent": {"O": 82, "P": 18}}, {"branches": 10, "range_cm-1": [1037, 1068], "kinetic_energy_percent": {"O": 60, "P": 40}}, {"branches": 6, "range_cm-1": [1076, 1113], "kinetic_energy_percent": {"O": 60, "P": 39}}], "zero_point_energy_meV_per_atom": 80.0, "vibrational_free_energy_meV_per_atom": {"50 K": 79, "100 K": 77, "200 K": 64, "298 K": 45, "600 K": -47, "1000 K": -221}, "vibrational_entropy_J_per_K_mol_atoms": {"50 K": 3.1, "100 K": 7.7, "200 K": 15.6, "298 K": 21.9, "600 K": 35.8, "1000 K": 47.5}, "isochoric_heat_capacity_J_per_K_mol_atoms": {"50 K": 4.6, "100 K": 8.8, "200 K": 14.1, "298 K": 17.4, "600 K": 22.0, "1000 K": 23.7}, "isochoric_specific_heat_at_298_K_J_per_g_K": 0.423, "mean_on_site_force_constant_N_per_m": {"In": 187, "P": 977, "O": 325}, "rms_displacement_along_one_axis_at_298_K_Å": {"In": 0.144, "P": 0.086, "O": 0.122}, "rms_displacement_along_one_axis_at_0_K_Å": {"In": 0.045, "P": 0.042, "O": 0.063}}, "ground_state": {"method": "r²SCAN", "program": "dft", "energy_above_hull_meV_per_atom": 0, "magnetic_order": "none"}, "notes_on_the_results": {"notes": ["The zone's boundary is listed only where a wave doubles the cell. The softest mode there has 88% of its kinetic energy on In, and moves the atoms mostly across the wavevector. In moves furthest."]}, "run_times": {"this_property": ["r²SCAN single point (52 atoms, 16 k-points): 50 s on 4 vCPUs (AMD EPYC).", "r²SCAN single point, 60 runs: from 16 s (52 atoms, 16 k-points) to 53 s (104 atoms, 8 k-points) on 16 vCPUs (AMD EPYC), summing to 35 min.", "r²SCAN DFPT permittivity and Born charges with their ground state (52 atoms, 3×3×3 k-mesh, further k-points of its own for the field's response): 41 s on 16 vCPUs (AMD EPYC).", "phonopy, phonon spectrum and thermal properties from given force constants (52 atoms): 10 s on 4 vCPUs (Intel Xeon).", "phonopy, phonon density of states from given force constants (52 atoms): 2 s on 4 vCPUs (Intel Xeon).", "phonopy, phonon dispersion from given force constants (52 atoms): 3 s on 4 vCPUs (Intel Xeon).", "Together these used 9.6 vCPU-hours."]}}